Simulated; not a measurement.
{"formula": "Ru2HfSn", "space_group": "P4/mmm", "property": "band gap", "method": {"name": "HSE06, without phonons or spin–orbit coupling, but for the values that name the coupling", "program": "dft", "known_error": "In our tests HSE06 closed several narrow gaps, of up to 0.3 eV, and an optical one of 0.75 eV. A zero can also be false where the real crystal has a lower symmetry."}, "structure": {"cell": {"a": 4.474, "c": 3.284}, "sites": [["Ru", "2e", 0, 0.5, 0.5], ["Hf", "1a", 0, 0, 0], ["Sn", "1c", 0.5, 0.5, 0]], "relaxed_in": "r²SCAN", "starting_structure": "a calculated one from the Open Quantum Materials Database"}, "values": {"band_gap_eV": 0.0, "band_gap_with_spin_orbit_eV": 0.0}, "ground_state": {"method": "r²SCAN", "program": "dft", "energy_above_hull_meV_per_atom": 67, "band_gap_eV": 0.0, "band_gap_with_spin_orbit_eV": 0.0, "magnetic_order": "none"}, "notes_on_the_results": {"notes": ["The valence and conduction bands overlap, by at least 0.16 eV.", "When HSE06 is made self-consistent with spin–orbit coupling, any gap is still under 0.05 eV.", "The remaining notes are on the crystal's structure and ground state.", "The crystal lies 67 meV per atom above another structure of this formula, one from the Materials Project in space group Fm-3m."]}, "run_times": {"this_property": ["HSE06 single point with band energies (4 atoms, 250 k-points, bands at 8 k-points): 10 s on 16 vCPUs (AMD EPYC).", "HSE06+SOC single point with band energies (4 atoms, 250 k-points, bands at 3 k-points): 1.7 min on 16 vCPUs (Intel Xeon).", "Together these used 30 vCPU-minutes."]}}